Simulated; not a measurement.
{"molecule": "NiBr(NH2)", "what": "How amidobromonickel ionises, takes up an electron and breaks into ions, in the gas", "formula": "H2BrNNi", "ligands": {"NH2": "amido"}, "about": "Each species is calculated as one molecule in vacuum, in its lowest form found. Molecules are chosen to fill series, and some have never been made.", "series": ["The ions of MBr(NH2), in the gas", "The ions of Ni(NH2)X, in the gas", "The ions of NiBrX, in the gas", "The ions of NiBr₂₋ₙ(NH2)ₙ, in the gas", "Ions by the loss of Br from MBr(NH2), in the gas", "Ions by the loss of X from Ni(NH2)X, in the gas", "Ions by the loss of Br from NiBrX, in the gas", "Ions by the loss of NH2 from MBr(NH2), in the gas", "Ions by the loss of NH2 from Ni(NH2)X, in the gas", "Ions by the loss of X from NiBrX, in the gas"], "method": {"program": "PySCF 2.15.1, with density fitting. Our own code converges most of its orbitals, by direct minimisation, moves the atoms, and does some of its sums in a faster order.", "structures": "Relaxed in ωB97X-D3(BJ) and def2-TZVP (def2-SVP on C and H past 12 atoms), with core potentials beyond Kr, and with diffuse s and p functions for an anion. Differences of its forces gave the harmonic vibrations. Hirshfeld's charges and spins rest on spherical, spin-restricted Hartree–Fock atoms in their ground configurations, with fractional fillings.", "search": "A neutral's shapes, conformers and spins were searched with the learned potential OrbMol-v2, and then with DFT. Each ion was relaxed in its likely spins, first in def2-SVP, from the neutral's structure, from forms that the potential proposed and, with up to 8 atoms, from stretched and bent ones. It's the lowest form that any start reached, even if its bonds changed. Other isomers weren't searched for, and may lie lower.", "energies": "Differences of single points on those structures, with all electrons and scalar relativity (X2C), in x2c-TZVPPall with diffuse s, p and d functions (on H, x2c-TZVPall with a diffuse s). Each electronic state is the lowest found in ωB97X-D3(BJ), and the other methods start from it. Open shells are unrestricted, and so is a singlet where that was found to lower it. The main method is ωB97M-V, whose VV10 term is added after convergence, and B2GP-PLYP is a double hybrid. Each species has the spin that is lowest in ωB97M-V, unless all three other functionals put another lower. PBE0, and r²SCAN more so, tend to spread a hole or an extra electron too widely, which makes such ions too stable. An anion counts only if it holds its electron, in ωB97M-V and at its own structure, since the energy of one that doesn't depends on the basis.", "CCSD(T)": "On BHandHLYP's determinant of the same state, in x2c-QZVPPall with diffuse s to f functions (on H, x2c-TZVPPall with diffuse s and p). The empty orbitals are cut to the natural ones with fillings over about 10⁻⁴, and MP2 adds the rest. The valence is correlated, with the outer core of groups 1 to 12 and the filled d shell of groups 13 and 14. It isn't extrapolated to a complete basis.", "shared_terms": "Every method's value includes the same spin–orbit shift, from two-component X2C with Boettger's screening, in a split-valence basis, with 30% exact and 70% non-collinear Slater exchange, whose spin part is scaled where a transition metal's spin would otherwise change. In tests that scaling itself lowered a state by up to 0.14 eV (2% of an ionisation energy), and which states had it isn't recorded. The shift can also miss much of a degenerate level's lowering, which matters most in small radicals of heavy metals. Adiabatic values and thresholds are for 0 K, with the same unscaled zero-point energies. Vertical ones have none. An affinity is positive where the anion lies below the neutral.", "neutrals_whose_search_was_refined_in_PBE0-D3(BJ)_in_dft": ["NiBr(NH2)", "NiBr", "NH2"]}, "checks_against_measurements": ["On 24 measured vertical ionisation energies of transition metals' compounds (d⁰ and d¹⁰ halides and oxides, metallocenes and two carbonyls), ωB97M-V is off by a mean of 0.22 eV (2.3%), which passes the limit of 5% that was set beforehand, as do its trends. It had no case like this one, so this counts as unchecked.", "On 23 measured adiabatic ionisation energies of transition metals' compounds (small oxides, carbonyls, Cp compounds and three monofluorides), ωB97M-V is off by a mean of 0.22 eV (2.9%), which passes the limit of 5% that was set beforehand, as do its trends. It had no case like this one, so this counts as unchecked.", "On 36 measured adiabatic electron affinities of transition metals' compounds (mostly oxides and carbonyls, with only two halides), ωB97M-V is off by a mean of 0.20 eV (9.8%), which passes the limit of 12% that was set beforehand, as do its trends. It had no case like this one, so this counts as unchecked.", "On 14 measured vertical detachment energies (two thirds of them of metal halides' closed-shell anions), ωB97M-V is off by a mean of 0.13 eV (2.7%), but that is too few to judge. It gave no value for 1 more. Its mean signed error is -2.0%, and its largest is 0.22 eV. Its differences between related molecules are 17% off, and 5 of the 5 that are clearly not zero have the right sign. The other methods' mean errors are PBE0-D3(BJ) 11.1% on 14, r²SCAN-D4 15.0% on 14, B2GP-PLYP-D3(BJ) 5.4% on 14, CCSD(T) 1.2% on 14.", "On 16 measured thresholds of dissociative ionisation (of halomethanes, three hydrides and three carbonyls), ωB97M-V is off by a mean of 0.25 eV (2.1%), which passes the limit of 3% that was set beforehand, as do its trends. It had no case like this one, so this counts as unchecked.", "Vertical affinities and the other thresholds have no check of their own."], "check_of_the_search": "120 of these molecules, of up to 25 atoms, were drawn at random and calculated again from other starts, with twice the search. Of 63 main-group ones, 59 kept their ionisation energies and adiabatic affinity within 0.05 eV (about 0.5% of an ionisation energy), and in 1 a value changed by over 0.2 eV or only one search found the ion. Of 57 with a transition metal, 54 kept their ionisation energies and adiabatic affinity within 0.05 eV (about 0.5% of an ionisation energy), and in none a value changed by over 0.2 eV or only one search found the ion.", "check_in_a_second_code": "Psi4 1.11 repeated ωB97M-V's single points for 56 small molecules drawn at random, from its own first guess and with no search for the electronic state. Of 99 adiabatic ionisation energies and affinities, 88 agree within 0.02 eV (about 0.2% of an ionisation energy, or 1% of an affinity), and 9 differ by over 0.1 eV. In 8 of those Psi4's total energies are the higher, as they would be if it stopped in a higher state. The median difference is 0.3 meV. ", "doubts": ["Some of these results are doubtful; see the notes after them."], "ionisation": {"vertical_ionisation_energy": {"eV": {"ωB97M-V": 9.64, "PBE0-D3(BJ)": 9.48, "r²SCAN-D4": 9.33, "B2GP-PLYP-D3(BJ)": 9.68, "CCSD(T)": 9.67}, "agreement": "They agree on its sign, and span 0.35 eV (4% of ωB97M-V's)."}, "adiabatic_ionisation_energy": {"eV": {"ωB97M-V": 9.39, "PBE0-D3(BJ)": 9.28, "r²SCAN-D4": 9.14, "B2GP-PLYP-D3(BJ)": 9.4, "CCSD(T)": 9.46}, "agreement": "They agree on its sign, and span 0.32 eV (3% of ωB97M-V's).", "of_which_eV": {"zero-point": -0.02, "spin–orbit": -0.02}}, "the_ion's_relaxation_from_the_neutral's_structure_in_ωB97M-V_eV": -0.22, "the_orbital_that_is_emptied_in_ωB97M-V": {"percent_on": {"N 2p": 91, "Ni 3d": 7}, "rms_radius_Å": 1.2, "without_that_electron_it_is_a": "doublet"}}, "attachment": {"vertical_electron_affinity": {"eV": {"ωB97M-V": 2.04, "PBE0-D3(BJ)": 1.92, "r²SCAN-D4": 1.88, "B2GP-PLYP-D3(BJ)": 2.61, "CCSD(T)": 2.26}, "agreement": "They agree on its sign, and span 0.73 eV (36% of ωB97M-V's).", "of_which_eV": {"spin–orbit": -0.01}}, "adiabatic_electron_affinity": {"eV": {"ωB97M-V": 2.1, "PBE0-D3(BJ)": 1.96, "r²SCAN-D4": 1.89, "B2GP-PLYP-D3(BJ)": 2.65, "CCSD(T)": 2.28}, "agreement": "They agree on its sign, and span 0.76 eV (36% of ωB97M-V's).", "of_which_eV": {"zero-point": 0.04, "spin–orbit": -0.01}}, "anion's_vertical_detachment_energy": {"eV": {"ωB97M-V": 2.13, "PBE0-D3(BJ)": 2.0, "r²SCAN-D4": 1.94, "B2GP-PLYP-D3(BJ)": 2.7, "CCSD(T)": 2.34}, "agreement": "They agree on its sign, and span 0.76 eV (36% of ωB97M-V's).", "of_which_eV": {"spin–orbit": -0.01}}, "the_ion's_relaxation_from_the_neutral's_structure_in_ωB97M-V_eV": -0.02, "the_extra_electron's_orbital_in_the_relaxed_anion_in_ωB97M-V": {"percent_on": {"Ni 3d": 83, "Ni 4s": 15}, "rms_radius_Å": 1.0, "without_that_electron_it_is_a": "triplet"}}, "breaking": {"a_threshold_is": "The least energy that an electron has to bring, for two parts at rest in their lowest forms. An ion can appear later than that, since no barrier or rate of breaking is calculated, and attachment happens only at the molecule's resonances, which aren't calculated either. A negative threshold means that the step gives out energy. To break a bond into neutrals or an ion pair, an electron usually has to excite the molecule first, which can take several eV more than the energy given. Only the breaks that are listed were calculated, and another, such as one within a ligand or the loss of H2 or HX, may need less.", "breaks": [{"parts": [{"species": "Ni(NH2)", "name": "amidonickel", "spins": {"Ni(NH2)": "doublet", "Ni(NH2)⁺": "triplet", "Ni(NH2)⁻": "triplet"}, "in_ωB97M-V_eV": {"adiabatic ionisation energy": 7.58, "adiabatic electron affinity": 0.69}}, {"species": "Br", "name": "bromine atom", "spins": {"Br": "doublet", "Br⁺": "triplet", "Br⁻": "singlet"}, "in_ωB97M-V_eV": {"adiabatic ionisation energy": 11.71, "adiabatic electron affinity": 3.23}}], "thresholds": [{"bond dissociation energy at 0 K": "NiBr(NH2) → Ni(NH2) + Br", "eV": {"ωB97M-V": 3.55, "PBE0-D3(BJ)": 3.73, "r²SCAN-D4": 3.89, "B2GP-PLYP-D3(BJ)": 4.1, "CCSD(T)": 3.62}, "agreement": "They agree on its sign, and span 0.55 eV (15% of ωB97M-V's).", "of_which_eV": {"zero-point": -0.06, "spin–orbit": -0.14}}, {"dissociative ionisation": "e⁻ + NiBr(NH2) → Ni(NH2)⁺ + Br + 2 e⁻", "eV": {"ωB97M-V": 11.13, "PBE0-D3(BJ)": 11.23, "r²SCAN-D4": 11.48, "B2GP-PLYP-D3(BJ)": 10.75, "CCSD(T)": 11.25}, "agreement": "They agree on its sign, and span 0.73 eV (7% of ωB97M-V's).", "of_which_eV": {"zero-point": -0.04, "spin–orbit": -0.15}, "dissociation_energy_of_NiBr(NH2)⁺_into_these_in_ωB97M-V_eV": 1.74}, {"dissociative ionisation": "e⁻ + NiBr(NH2) → Ni(NH2) + Br⁺ + 2 e⁻", "eV": {"ωB97M-V": 15.26, "PBE0-D3(BJ)": 15.48, "r²SCAN-D4": 15.71, "B2GP-PLYP-D3(BJ)": 15.77, "CCSD(T)": 15.29}, "agreement": "They agree on its sign, and span 0.51 eV (3% of ωB97M-V's).", "of_which_eV": {"zero-point": -0.06, "spin–orbit": -0.19}, "dissociation_energy_of_NiBr(NH2)⁺_into_these_in_ωB97M-V_eV": 5.88}, {"dissociative attachment": "e⁻ + NiBr(NH2) → Ni(NH2)⁻ + Br", "eV": {"ωB97M-V": 2.87, "PBE0-D3(BJ)": 2.95, "r²SCAN-D4": 3.06, "B2GP-PLYP-D3(BJ)": 3.05, "CCSD(T)": 2.93}, "agreement": "They agree on its sign, and span 0.19 eV (7% of ωB97M-V's).", "of_which_eV": {"zero-point": -0.08, "spin–orbit": -0.15}, "dissociation_energy_of_NiBr(NH2)⁻_into_these_in_ωB97M-V_eV": 4.97}, {"dissociative attachment": "e⁻ + NiBr(NH2) → Ni(NH2) + Br⁻", "eV": {"ωB97M-V": 0.32, "PBE0-D3(BJ)": 0.47, "r²SCAN-D4": 0.57, "B2GP-PLYP-D3(BJ)": 0.86, "CCSD(T)": 0.36}, "agreement": "They agree on its sign, and span 0.54 eV (169% of ωB97M-V's).", "of_which_eV": {"zero-point": -0.06, "spin–orbit": 0.01}, "dissociation_energy_of_NiBr(NH2)⁻_into_these_in_ωB97M-V_eV": 2.42}, {"ion pair": "e⁻ + NiBr(NH2) → Ni(NH2)⁺ + Br⁻ + e⁻", "eV": {"ωB97M-V": 7.9, "PBE0-D3(BJ)": 7.97, "r²SCAN-D4": 8.15, "B2GP-PLYP-D3(BJ)": 7.51, "CCSD(T)": 7.99}, "agreement": "They agree on its sign, and span 0.64 eV (8% of ωB97M-V's).", "of_which_eV": {"zero-point": -0.04, "spin–orbit": 0.01}}]}, {"parts": [{"species": "NiBr", "name": "nickel monobromide", "spins": {"NiBr": "doublet", "NiBr⁺": "triplet", "NiBr⁻": "triplet"}, "in_ωB97M-V_eV": {"adiabatic ionisation energy": 9.01, "adiabatic electron affinity": 1.35}}, {"species": "NH2", "name": "amino radical", "spins": {"NH2": "doublet", "NH2⁺": "triplet", "NH2⁻": "singlet"}, "in_ωB97M-V_eV": {"adiabatic ionisation energy": 11.11, "adiabatic electron affinity": 0.67}}], "thresholds": [{"bond dissociation energy at 0 K": "NiBr(NH2) → NiBr + NH2", "eV": {"ωB97M-V": 2.94, "PBE0-D3(BJ)": 3.07, "r²SCAN-D4": 3.36, "B2GP-PLYP-D3(BJ)": 2.49, "CCSD(T)": 3.12}, "agreement": "They agree on its sign, and span 0.87 eV (30% of ωB97M-V's).", "of_which_eV": {"zero-point": -0.15, "spin–orbit": -0.03}}, {"dissociative ionisation": "e⁻ + NiBr(NH2) → NiBr⁺ + NH2 + 2 e⁻", "eV": {"ωB97M-V": 11.96, "PBE0-D3(BJ)": 11.9, "r²SCAN-D4": 11.91, "B2GP-PLYP-D3(BJ)": 12.05, "CCSD(T)": 12.19}, "agreement": "They agree on its sign, and span 0.29 eV (2% of ωB97M-V's).", "of_which_eV": {"zero-point": -0.15, "spin–orbit": -0.05}, "dissociation_energy_of_NiBr(NH2)⁺_into_these_in_ωB97M-V_eV": 2.57}, {"dissociative ionisation": "e⁻ + NiBr(NH2) → NiBr + NH2⁺ + 2 e⁻", "eV": {"ωB97M-V": 14.05, "PBE0-D3(BJ)": 14.16, "r²SCAN-D4": 14.44, "B2GP-PLYP-D3(BJ)": 13.58, "CCSD(T)": 14.25}, "agreement": "They agree on its sign, and span 0.86 eV (6% of ωB97M-V's).", "of_which_eV": {"zero-point": -0.21, "spin–orbit": -0.03}, "dissociation_energy_of_NiBr(NH2)⁺_into_these_in_ωB97M-V_eV": 4.66}, {"dissociative attachment": "e⁻ + NiBr(NH2) → NiBr⁻ + NH2", "eV": {"ωB97M-V": 1.59, "PBE0-D3(BJ)": 1.63, "r²SCAN-D4": 1.7, "B2GP-PLYP-D3(BJ)": 1.87, "CCSD(T)": 1.78}, "agreement": "They agree on its sign, and span 0.28 eV (18% of ωB97M-V's).", "of_which_eV": {"zero-point": -0.16, "spin–orbit": 0.0}, "dissociation_energy_of_NiBr(NH2)⁻_into_these_in_ωB97M-V_eV": 3.69}, {"dissociative attachment": "e⁻ + NiBr(NH2) → NiBr + NH2⁻", "eV": {"ωB97M-V": 2.27, "PBE0-D3(BJ)": 2.53, "r²SCAN-D4": 2.83, "B2GP-PLYP-D3(BJ)": 1.85, "CCSD(T)": 2.4}, "agreement": "They agree on its sign, and span 0.98 eV (43% of ωB97M-V's).", "of_which_eV": {"zero-point": -0.16, "spin–orbit": -0.03}, "dissociation_energy_of_NiBr(NH2)⁻_into_these_in_ωB97M-V_eV": 4.37}, {"ion pair": "e⁻ + NiBr(NH2) → NiBr⁺ + NH2⁻ + e⁻", "eV": {"ωB97M-V": 11.29, "PBE0-D3(BJ)": 11.36, "r²SCAN-D4": 11.38, "B2GP-PLYP-D3(BJ)": 11.41, "CCSD(T)": 11.47}, "agreement": "They agree on its sign, and span 0.18 eV (2% of ωB97M-V's).", "of_which_eV": {"zero-point": -0.16, "spin–orbit": -0.05}}]}], "notes": ["In ωB97M-V the lowest dissociative ionisation here is e⁻ + NiBr(NH2) → Ni(NH2)⁺ + Br + 2 e⁻, at 11.13 eV. It's the lowest in the other methods too.", "In ωB97M-V the lowest dissociative attachment here is e⁻ + NiBr(NH2) → Ni(NH2) + Br⁻, at 0.32 eV. It's the lowest in the other methods too."]}, "structures": [{"species": "NiBr(NH2)", "spin": "triplet", "⟨S²⟩_in_ωB97M-V": 2.01, "spins_relaxed": ["singlet", "triplet"], "electronic_energies_of_other_low_spins_over_this_one_eV": {"singlet": {"ωB97M-V": 0.52, "PBE0-D3(BJ)": 0.49, "r²SCAN-D4": 0.47, "B2GP-PLYP-D3(BJ)": 0.62, "note": "This is a mixture of spins (⟨S²⟩ is 0.92 in ωB97M-V), so the pure singlet's gap may differ much. It's probably about twice as large."}}, "in_ωB97X-D3(BJ)": {"parts": [{"part": "Ni", "count": 1, "Hirshfeld_charge_e": 0.39, "Hirshfeld_spin": 1.61}, {"part": "Br", "count": 1, "distances_Å": {"Ni–Br": 2.25}, "Hirshfeld_charge_e": -0.3, "Hirshfeld_spin": 0.06}, {"part": "NH2", "count": 1, "distances_Å": {"Ni–N": 1.775}, "Hirshfeld_charge_e": -0.09, "Hirshfeld_spin": 0.33}], "angles_degrees": {"Br–Ni–N": [180]}, "zero_point_energy_eV": 0.691, "harmonic_wavenumbers_cm⁻¹": "86 97 300 511 610 718 1585 3572 3660", "atoms_Å": "Ni 0.000 0.000 0.000; Br 0.582 -1.302 -1.740; N -0.461 1.032 1.368; H -1.361 1.477 1.488; H 0.134 1.268 2.151"}}, {"species": "NiBr(NH2)⁺", "spin": "doublet", "⟨S²⟩_in_ωB97M-V": 1.67, "spins_relaxed": ["doublet", "quartet", "sextet"], "electronic_energies_of_other_low_spins_over_this_one_eV": {"quartet": {"ωB97M-V": 0.0, "PBE0-D3(BJ)": -0.03, "r²SCAN-D4": 0.01, "B2GP-PLYP-D3(BJ)": 0.0}}, "starts_relaxed": {"by the learned potential": 54, "by DFT": 12}, "in_ωB97X-D3(BJ)": {"parts": [{"part": "Ni", "count": 1, "Hirshfeld_charge_e": 0.55, "Hirshfeld_spin": 1.5}, {"part": "Br", "count": 1, "distances_Å": {"Ni–Br": 2.165}, "Hirshfeld_charge_e": 0.06, "Hirshfeld_spin": 0.38}, {"part": "NH2", "count": 1, "distances_Å": {"Ni–N": 1.929}, "Hirshfeld_charge_e": 0.39, "Hirshfeld_spin": -0.89}], "angles_degrees": {"Br–Ni–N": [170]}, "zero_point_energy_eV": 0.673, "harmonic_wavenumbers_cm⁻¹": "40 106 325 482 632 721 1570 3449 3532", "atoms_Å": "Ni 0.000 0.000 0.000; Br 1.987 -0.419 -0.751; N -1.850 0.056 0.542; H -2.627 0.397 -0.030; H -2.222 -0.309 1.423"}}, {"species": "NiBr(NH2)⁻", "spin": "doublet", "⟨S²⟩_in_ωB97M-V": 0.76, "spins_relaxed": ["doublet", "quartet"], "starts_relaxed": {"by the learned potential": 22, "by DFT": 6}, "in_ωB97X-D3(BJ)": {"parts": [{"part": "Ni", "count": 1, "Hirshfeld_charge_e": -0.13, "Hirshfeld_spin": 0.91}, {"part": "Br", "count": 1, "distances_Å": {"Ni–Br": 2.311}, "Hirshfeld_charge_e": -0.49, "Hirshfeld_spin": 0.03}, {"part": "NH2", "count": 1, "distances_Å": {"Ni–N": 1.829}, "Hirshfeld_charge_e": -0.38, "Hirshfeld_spin": 0.06}], "angles_degrees": {"Br–Ni–N": [180]}, "zero_point_energy_eV": 0.651, "harmonic_wavenumbers_cm⁻¹": "92 122 128 238 578 595 1548 3562 3642", "atoms_Å": "Ni 0.000 0.000 0.000; Br 0.588 -1.362 -1.772; N -0.466 1.077 1.402; H -1.170 1.801 1.381; H -0.084 1.027 2.336"}}], "notes_on_the_results": {"doubts": ["The methods disagree on the spin of NiBr(NH2)⁺: the quartet is lower in PBE0-D3(BJ), by up to 0.03 eV. The relaxed NiBr(NH2)⁺ is taken as the doublet in every method.", "In ωB97M-V, NiBr(NH2)⁺ is a mixture of spins (⟨S²⟩ is 1.67, against 0.75 for a pure doublet), and no energy is corrected for that.", "In r²SCAN-D4, NiBr(NH2)⁺ slid away from the electronic state that it started in.", "In the reference determinant of CCSD(T), Ni(NH2) is a mixture of spins (⟨S²⟩ is 1.24, against 0.75 for a pure doublet), which makes CCSD(T) and B2GP-PLYP-D3(BJ) less sure.", "In B2GP-PLYP-D3(BJ), Ni(NH2) slid away from the electronic state that it started in.", "The methods disagree on the spin of Ni(NH2)⁻: the singlet is lower in B2GP-PLYP-D3(BJ), by up to 0.45 eV. The relaxed Ni(NH2)⁻ is taken as the triplet in every method.", "In CCSD(T), Ni(NH2)⁻ slid away from the electronic state that it started in.", "The methods disagree on the spin of NiBr⁺: the singlet is lower in B2GP-PLYP-D3(BJ), by up to 0.05 eV. The relaxed NiBr⁺ is taken as the triplet in every method.", "The methods disagree on the spin of NiBr⁻: the singlet is lower in B2GP-PLYP-D3(BJ), by up to 0.55 eV. The relaxed NiBr⁻ is taken as the triplet in every method.", "In B2GP-PLYP-D3(BJ), NiBr⁻ slid away from the electronic state that it started in.", "In ωB97M-V, NiBr(NH2)⁺ at the neutral's structure is a mixture of spins (⟨S²⟩ is 1.56, against 0.75 for a pure doublet), and no energy is corrected for that.", "The run of NiBr(NH2)⁺ at the neutral's structure with spin–orbit coupling didn't converge in its own spin, so its values lack that shift."]}, "run_times": ["ωB97X-D3(BJ) relaxations of a neutral species, with its vibrations, and its single points in four functionals and with spin–orbit coupling, and its ions at that structure, its Hartree–Fock orbitals and its dipole in small fields, in PySCF, 5 runs (1 to 5 atoms): 18 to 1,177 s each on 4 vCPUs (AMD EPYC).", "CCSD(T) in a quadruple-zeta basis, in PySCF, 12 runs (2 to 5 atoms): 107 to 692 s each on 8 vCPUs (AMD EPYC, Intel Xeon).", "search over the ions' shapes, conformers and spins, with the learned potential OrbMol-v2, 3 runs (3 to 5 atoms): 14 to 24 s each on 4 vCPUs (AMD EPYC, Intel Xeon).", "ωB97X-D3(BJ) relaxations of a cation, with its vibrations, and its single points in four functionals and with spin–orbit coupling, in PySCF, 5 runs (1 to 5 atoms): 17 to 788 s each on 4 vCPUs (AMD EPYC).", "ωB97X-D3(BJ) relaxations of an anion, with its vibrations, and its single points in four functionals and with spin–orbit coupling, in PySCF, 5 runs (1 to 5 atoms): 22 to 607 s each on 4 vCPUs (AMD EPYC, Intel Xeon).", "search over shapes, conformers and spins, with the learned potential OrbMol-v2 (4 atoms): 13 s on 4 vCPUs (Intel Xeon).", "CCSD(T) in a quadruple-zeta basis, in PySCF, 6 runs (1 to 3 atoms): 9 to 16 s each on 4 vCPUs (AMD EPYC)."]}